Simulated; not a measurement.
{"formula": "Cr3Rh5", "space_group": "Cmmm", "property": "relaxed structure and formation energy", "method": {"name": "r²SCAN", "program": "dft", "known_error": "On magnetic metals in our tests, it missed measured formation enthalpies by 0.08 eV per atom and volumes by 2% on average. Its competing phases and elements may have used any of our builds. Put on one zero, their energies agreed within 0.13 meV per atom in nine of ten, but about one magnetic run in fifty ended in another state."}, "notes": ["A learned potential took the relaxation's first steps, and DFT finished it. No distortion of lower symmetry was looked for, except any that an order of spins or orbitals brings, so the crystal may be unstable against one.", "The hull is built from a list of measured and predicted phases of these elements, in the same method. Most of those were relaxed by a learned potential and then loosely by DFT, which in a few left the potential's cell as it was.", "In our tests the cohesive energies of 22 transition metals missed by 0.4 eV per atom on average, and a compound carries its elements' errors in proportion.", "The states at the Fermi level are averaged over about 0.1 eV.", "A label such as Cr1 counts that element's sites, in the structure's order.", "The formation energy is relative to antiferromagnetic bcc Cr and fcc Rh.", "r²SCAN puts the magnetic metals Cr, Fe and Co too low in energy beside many of their compounds, so one that has been made can seem unstable, most of all where that element is among its competing phases. In our tests, the formation energies of CoSb, Co₂P, Zr₂Co, HfCo₂, FeGe, FeSi and Cr₃Si lay about 0.1 to 0.2 eV per atom above measured ones, but those of Pt's alloys with Cr or Fe (CrPt₃, FePt, FePt₃ and Fe₃Pt) lay about as far below.", "r²SCAN can give a metal moments that are too large, or that the real one lacks, and can choose the wrong order.", "r²SCAN's large moments on Cr made several metals' volumes over 5% too large in our tests."], "values": {"formation_energy_eV_per_atom": -0.145, "energy_above_hull_meV_per_atom": 7, "cohesive_energy_eV_per_atom": 4.85, "band_gap_eV": 0.0, "states_at_fermi_level_per_eV_per_atom": 0.88, "unenhanced_sommerfeld_coefficient_mJ_per_K2_per_mol_of_atoms": 2.06, "density_g_per_cm3": 10.24, "volume_Å3_per_atom": 13.59, "magnetic_order": "ferrimagnetic", "kind_of_order_is_decided_in_this_method": true, "net_moment_μB_per_formula_unit": 1.58, "dimensions_of_bonding": 3, "is_polar": false, "nearest_neighbours_Å": {"Cr–Rh": 2.65}, "neighbours": {"Cr1": "8 Rh (4 at 2.65 and 4 at 2.67 Å) and 4 Cr at 2.74 Å [cuboctahedron]", "Cr2": "10 Rh (4 at 2.66, 4 at 2.67 and 2 at 2.68 Å) and 2 Cr at 2.74 Å [cuboctahedron]", "Rh1": "4 Cr at 2.66 Å and 8 Rh (4 at 2.67 and 4 at 2.70 Å) [cuboctahedron]", "Rh2": "6 Cr at 2.67 Å and 6 Rh (2 at 2.67 and 4 at 2.70 Å) [cuboctahedron]", "Rh3": "6 Cr (2 at 2.65, 2 at 2.66 and 2 at 2.68 Å) and 6 Rh at 2.70 Å [cuboctahedron]"}, "lowest_mixture_of_other_formulas": [{"formula": "CrRh3", "space_group": "Pm-3m", "share_of_atoms": 0.5, "formation_energy_eV_per_atom": -0.155, "structure_is_from": "the Materials Project"}, {"formula": "CrRh", "space_group": "P4/mmm", "share_of_atoms": 0.5, "formation_energy_eV_per_atom": -0.15, "structure_is_by_analogy": true}], "energy_above_that_mixture_meV_per_atom": 7}, "structure": {"cell": {"a": 7.46, "b": 7.625, "c": 3.822}, "sites": [["Cr", "2a", 0, 0, 0], ["Cr", "4j", 0, 0.2567, 0.5], ["Rh", "2b", 0.5, 0, 0], ["Rh", "4e", 0.25, 0.25, 0], ["Rh", "4h", 0.2452, 0, 0.5]], "relaxed_in": "r²SCAN", "before_relaxation": {"source": "a calculated one from the Alexandria database", "space_group": "Cmmm", "cell": {"a": 7.488, "b": 7.597, "c": 3.808}, "sites": [["Cr", "2a", 0, 0, 0], ["Cr", "4j", 0, 0.2515, 0.5], ["Rh", "2b", 0.5, 0, 0], ["Rh", "4e", 0.25, 0.25, 0], ["Rh", "4h", 0.2414, 0, 0.5]]}}, "notes_on_the_results": {"notes": ["Another structure of this formula, one built by analogy with a form of V₃Rh₅, in space group Amm2, lies 7 meV per atom below the crystal. That structure has a formation energy of −0.152 eV per atom and 13.6 Å³ per atom, and is listed with 8 atoms in its primitive cell. On its own mesh of k-points, that structure's gap is zero in r²SCAN."]}, "run_times": {"relaxation_and_ground_state": ["The learned potential PET-OMat, first guess at the structure, which DFT may not use (8 atoms): 12 s on 4 vCPUs (AMD EPYC).", "r²SCAN single point, 2 runs (8 atoms, spin-polarised): 23 s (90 k-points) and 79 s (448 k-points, light settings) on 4 vCPUs (Intel Xeon).", "r²SCAN relaxation, 3 runs (spin-polarised): from 20 s (16 atoms, 200 k-points, 6 steps) to 24 s (8 atoms, 350 k-points, 6 steps) on 16 vCPUs, summing to 67 s.", "r²SCAN single point, 5 runs (8 atoms, light settings): from 14 s (448 k-points) to 39 s (448 k-points, spin-polarised) on 4 vCPUs (Intel Xeon), summing to 2.2 min.", "r²SCAN single point, 12 runs (spin-polarised): from 8 s (16 atoms, 224 k-points, light settings) to 53 s (16 atoms, 216 k-points, light settings) on 16 vCPUs, summing to 5.0 min.", "r²SCAN single point with band energies (8 atoms, 800 k-points, bands at 283 k-points, spin-polarised): 41 s on 16 vCPUs (Intel Xeon).", "Together these used 2.1 vCPU-hours."]}}